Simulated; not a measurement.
{"formula": "Ba12FeSi3S20", "space_group": "Pm", "property": "lattice thermal conductivity", "of": {"temperature_K": 600}, "method": {"name": "the phonons' Boltzmann equation with three-phonon, four-phonon and isotope scattering but none by spins, and wave-like tunnelling between branches, on forces from r²SCAN+rVV10", "program": "The DFT code, phono3py 4.13 and FourPhonon 1.3, with our own scripts for the force constants", "known_error": "In our test of r²SCAN near 300 K on 7 crystals with such strongly damped phonons, it was typically a factor of 1.4 from the measured value, and mostly too low. None of those was a metal or a magnet, or held hydrogen."}, "notes": ["The crystal is taken as perfectly ordered, and any mixing of its elements on one kind of site, as in a solid solution, would usually lower the conductivity, and greatly if their masses differ widely.", "The conductivity is a mean over directions, for the perfect lattice as it is at 0 K, whether or not that survives to this temperature.", "The force constants were fitted to the forces in 70 randomly displaced supercells, with Born charges found by perturbation theory with PBEsol+U, on the crystal as relaxed in that, with a U of 3.5 eV on Fe.", "The forces are those of the antiferromagnetic state that was calculated, at 0 K. Heat that the spins carry is left out, and so is their scattering of phonons. That scattering would lower the lattice's part, above all where the spins are disordered. In our test at 300 K, MnF₂, MnO and MnTe, and NiO and Fe₂O₃ with a U, came out at 0.7 to 1.4 times their measured conductivities, but Cr₂O₃ at 3.4 times.", "The strongest bonds set the cubic forces' share, which says little of a loosely held atom.", "The carriers' medians are weighted by the heat that each mode carries, and that of the free path needn't be the product of the other two. These medians follow whichever modes still carry the heat, so more scattering can raise them.", "Branches are counted from the lowest at each wavevector.", "The phonons' mesh has 125 wavevectors, and a listed mode's share of the heat is that of all its equivalent wavevectors together. The modes nearest Γ also stand for the longer waves that the mesh misses, so their shares, and those of the lowest frequencies, depend on the mesh.", "Tunnelling between branches is in the conductivity, and is left out of the shares of the heat and of the medians.", "An element's sites are numbered in the order in which the structure lists them.", "The heat capacity and the diffusivity too are the vibrations' alone.", "Wavevectors q are in the reciprocal axes of the conventional cell.", "The remaining notes are on the crystal's structure and ground state.", "Without a U, the gap in r²SCAN+rVV10 of a compound with moments on an open d shell can be several times too narrow.", "r²SCAN+rVV10 can choose the wrong magnetic order, or give one to a crystal that really has none."], "caution": "Some of these results are doubtful; see the notes after them.", "values": {"conductivity_W_per_m_K": 0.62, "conductivity_by_axis_W_per_m_K": {"a": 0.61, "b": 0.67, "c": 0.58}, "isotopically_pure_conductivity_W_per_m_K": 0.62, "conductivity_in_100_nm_grains_W_per_m_K": 0.54, "conductivity_by_axis_within_one_100_nm_grain_W_per_m_K": {"a": 0.53, "b": 0.6, "c": 0.5}, "frequency_below_which_heat_is_carried_in_100_nm_grains_cm-1": {"50%": 32, "90%": 65}, "percent_of_heat_by_the_lowest_three_branches_in_100_nm_grains": 81, "lattice_thermal_diffusivity_mm2_per_s": 0.41, "isochoric_heat_capacity_MJ_per_m3_K": 1.51, "heat_carriers": {"median_free_path_nm": 16, "median_speed_km_per_s": 2.2, "median_lifetime_ps": 6.6, "percent_of_heat_capacity_that_carries_half_the_heat": 0.33}, "frequency_below_which_heat_is_carried_cm-1": {"50%": 32, "90%": 54}, "percent_of_heat_by_frequency_cm-1": {"0 to 20": 12, "20 to 30": 29, "30 to 40": 35, "40 to 50": 12, "50 to 60": 2, "60 to 70": 2, "70 to 80": 1, "80 to 90": 1, "over 90": 5}, "percent_of_heat_by_branch": {"1": 26, "2": 26, "3": 32, "4": 3, "5": 2, "6": 0, "7 to 108": 10}, "modes_that_carry_the_most_heat": [{"branch": 3, "at": "q = (1/5, 0, 0)", "equivalent_wavevectors": 2, "frequency_cm-1": 32, "speed_km_per_s": 3.8, "lifetime_ps": 12, "percent_of_heat": 7.0}, {"branch": 3, "at": "q = (0, 0, 1/5)", "equivalent_wavevectors": 2, "frequency_cm-1": 24, "speed_km_per_s": 4.1, "lifetime_ps": 15, "percent_of_heat": 6.0}, {"branch": 3, "at": "q = (0, 1/5, 0)", "equivalent_wavevectors": 2, "frequency_cm-1": 32, "speed_km_per_s": 4.3, "lifetime_ps": 9.5, "percent_of_heat": 5.8}, {"branch": 3, "at": "q = (0, 1/5, 1/5)", "equivalent_wavevectors": 4, "frequency_cm-1": 39, "speed_km_per_s": 3.9, "lifetime_ps": 4.8, "percent_of_heat": 3.8}, {"branch": 2, "at": "q = (1/5, 1/5, 0)", "equivalent_wavevectors": 4, "frequency_cm-1": 25, "speed_km_per_s": 2.2, "lifetime_ps": 11, "percent_of_heat": 3.2}, {"branch": 2, "at": "q = (0, 1/5, 1/5)", "equivalent_wavevectors": 4, "frequency_cm-1": 22, "speed_km_per_s": 2.3, "lifetime_ps": 9.5, "percent_of_heat": 2.7}, {"branch": 1, "at": "q = (0, 1/5, 0)", "equivalent_wavevectors": 2, "frequency_cm-1": 16, "speed_km_per_s": 2.3, "lifetime_ps": 14, "percent_of_heat": 2.5}, {"branch": 3, "at": "q = (1/5, 0, 1/5)", "equivalent_wavevectors": 2, "frequency_cm-1": 39, "speed_km_per_s": 3.5, "lifetime_ps": 6.9, "percent_of_heat": 2.4}], "heat_capacity_weighted_anharmonic_linewidth_percent_of_frequency": 6.6, "cubic_forces_at_classical_thermal_displacements_percent_of_harmonic": 26, "four_phonon_percent_of_heat_carrying_phonons_scattering": 12, "tunnelling_percent_of_conductivity": 36}, "structure": {"cell": {"a": 8.536, "b": 9.531, "c": 11.88, "beta": 91.11}, "sites": [["Ba", "1a", 0, 0, 0], ["Ba", "1a", 0.2923, 0, 0.4903], ["Ba", "1b", 0.4936, 0.5, 0.4511], ["Ba", "1b", 0.7765, 0.5, 0.9513], ["Ba", "2c", 0.3134, 0.273, 0.792], ["Ba", "2c", 0.4733, 0.2294, 0.1582], ["Ba", "2c", 0.8011, 0.2374, 0.6514], ["Ba", "2c", 0.9656, 0.2696, 0.2947], ["Fe", "1a", 0.7049, 0, 0.3831], ["Si", "1a", 0.5808, 0, 0.8753], ["Si", "1b", 0.0811, 0.5, 0.5718], ["Si", "1b", 0.1962, 0.5, 0.0706], ["S", "1a", 0.0641, 0, 0.7252], ["S", "1a", 0.2095, 0, 0.2382], ["S", "1a", 0.3691, 0, 0.9643], ["S", "1a", 0.5362, 0, 0.6989], ["S", "1a", 0.7581, 0, 0.2007], ["S", "1a", 0.9223, 0, 0.4865], ["S", "1b", 0.0383, 0.5, 0.748], ["S", "1b", 0.2398, 0.5, 0.2472], ["S", "1b", 0.406, 0.5, 0.9804], ["S", "1b", 0.5672, 0.5, 0.71], ["S", "1b", 0.7101, 0.5, 0.2058], ["S", "1b", 0.8693, 0.5, 0.4785], ["S", "2c", 0.0756, 0.3143, 0.0275], ["S", "2c", 0.2007, 0.3142, 0.5308], ["S", "2c", 0.5799, 0.1952, 0.4217], ["S", "2c", 0.7019, 0.1852, 0.918]], "relaxed_in": "r²SCAN+rVV10", "starting_structure": "a calculated one from the Materials Project"}, "ground_state": {"method": "r²SCAN+rVV10", "program": "dft", "energy_above_hull_meV_per_atom": 4, "magnetic_order": "antiferromagnetic"}, "notes_on_the_results": {"notes": ["The conductivity would be 9% higher without four-phonon scattering, and unchanged in the relaxation-time approximation.", "Our own correction for the longest sound waves, which phono3py's mesh samples poorly, gives 15% of the conductivity.", "The grains' walls are taken to scatter every phonon. The conductivity in grains includes 0.23 W/(m K) of tunnelling, which was calculated again with the walls' scattering added to the modes' widths. The values by axis within one grain include tunnelling.", "Tunnelling isn't calculated again for the mean values without four-phonon scattering and with one isotope of each element, but is held at 0.23 W/(m K).", "By the fitted force constants, the lowest optical mode at Γ is 47 cm⁻¹, moving the atoms mostly along a, with 90% of its kinetic energy on Ba (25% on Ba6 and 24% on Ba7); and the lowest mode of the waves that double the cell, at q = (0, 0, 1/2), is 29 cm⁻¹, moving the atoms mostly along a, with 72% of its kinetic energy on Ba (23% on Ba8 and 21% on Ba6) and 22% on S. Under 40 cm⁻¹ the fit can be off by tens of cm⁻¹, and can hide a weak instability. A mode can be low because its atoms are heavy, so these shares needn't show which atom is held most loosely.", "At 600 K its phonons are strongly damped. Heat then also shifts their frequencies, which is left out, and can change the value by a third or more.", "A separate calculation of its harmonic spectrum, by frozen waves, found no imaginary mode at its own wavevectors."]}, "run_times": {"this_property": ["Drawing of randomly displaced supercells: 13 s on 4 vCPUs (AMD EPYC).", "r²SCAN+rVV10 single point, 61 runs (spin-polarised): from 2.1 min (288 atoms, 4 k-points) to 21 min (360 atoms, 6 k-points) on 32 vCPUs, summing to 8.4 h.", "r²SCAN+rVV10 single point, 11 runs (spin-polarised): from 3.5 min (288 atoms, 3 k-points) to 18 min (216 atoms, 6 k-points) on 16 vCPUs, summing to 98 min.", "r²SCAN+rVV10 single point, out of memory, 2 runs (360 atoms, 2×2×2 k-mesh, spin-polarised): 15 to 23 s each on 16 vCPUs (Intel Xeon).", "PBEsol+U single point, 5 runs (72 atoms, spin-polarised): from 45 s (6 k-points) to 3.5 min (24 k-points) on 16 vCPUs (Intel Xeon), summing to 7.6 min.", "PBEsol+U search for the lowest filling of the orbitals (72 atoms, 2 k-points, spin-polarised, light settings): 2.4 min on 4 vCPUs (Intel Xeon).", "PBEsol+U relaxation (72 atoms, 12 k-points, spin-polarised, 16 steps): 3.6 min on 16 vCPUs (AMD EPYC).", "PBEsol+U single point with band energies, 2 runs (72 atoms, 24 k-points, spin-polarised): 3.0 min (bands at 39 k-points) and 11 min (bands at 35 k-points) on 16 vCPUs.", "PBEsol+U DFPT permittivity and Born charges with their ground state (72 atoms, 12 k-points, further k-points of its own for the field's response, spin-polarised): 29 min on 16 vCPUs (Intel Xeon).", "phono3py and FourPhonon, phonon Boltzmann transport with three-phonon scattering and randomly sampled four-phonon processes, after a fit of force constants to given forces (36 atoms, 125 three-phonon q-points): 34 min on 32 vCPUs (Intel Xeon).", "Together these used 327 vCPU-hours."]}}